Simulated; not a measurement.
{"formula": "Rb3Sr2NpO6", "space_group": "C2/m", "property": "relaxed structure and formation energy", "method": {"name": "r²SCAN", "program": "dft", "known_error": "On compounds of Pa to Cm in our tests, with or without rVV10, it missed over 50 measured formation enthalpies by 0.07 to 0.08 eV per atom and 147 volumes by 2.2% on average."}, "notes": ["A learned potential took the relaxation's first steps, and DFT finished it. No distortion of lower symmetry was looked for, except any that an order of spins or orbitals brings, so the crystal may be unstable against one.", "The values with spin–orbit coupling rest on a further run, with no atom moved and the spins started along c. All the others leave it out. With Pa to Cm we haven't tested the coupling's effect on the formation energy against measurement, and it can differ much between functionals and between programs.", "The hull is built from a list of measured and predicted phases of these elements, in the same method. Most of those were relaxed by a learned potential and then loosely by DFT, which in a few left the potential's cell as it was.", "In our tests the cohesive energies of Th to Cm missed by up to 1 eV per atom.", "A label such as Rb1 counts that element's sites, in the structure's order.", "The formation energy is relative to bcc Rb, fcc Sr (ferromagnetic in r²SCAN, unlike the real metal; the moments lower that metal by about 8 meV per Sr atom), α-Np and O₂ molecules.", "Our list of phases has no other structure of this formula, so none was compared.", "A partly filled 5f shell has several states in r²SCAN, and a calculation can end in one that is up to 0.1 eV per atom above the lowest, with another gap and another ranking of the magnetic orders.", "The moments on neptunium are the spins alone, without the orbital moment, which opposes the spin and is usually as large or larger. The real moments on neptunium, and their order, may be quite different, or they may vanish.", "Neptunium has no stable isotope, so this crystal is radioactive.", "With spin–orbit coupling a gap in r²SCAN is usually too narrow, so it needn't be nearer the real one than the gap without.", "r²SCAN can choose the wrong magnetic order, or give one to a crystal that really has none."], "caution": "Some of these results are doubtful; see the notes after them.", "values": {"formation_energy_eV_per_atom": -2.629, "energy_above_hull_meV_per_atom": 0, "cohesive_energy_eV_per_atom": 4.9, "band_gap_eV": 1.13, "gap_is_direct": false, "least_direct_gap_eV": 1.2, "density_g_per_cm3": 5.68, "volume_Å3_per_atom": 18.65, "magnetic_order": "ferromagnetic", "kind_of_order_is_decided_in_this_method": false, "net_moment_μB_per_formula_unit": 2.0, "formation_energy_with_spin_orbit_eV_per_atom": -2.643, "band_gap_with_spin_orbit_eV": 0.98, "dimensions_of_bonding": 3, "is_polar": false, "nearest_neighbours_Å": {"Np–O": 2.17, "Sr–O": 2.54, "Rb–O": 2.85}, "neighbours": {"Rb1": "6 O (4 at 2.85 and 2 at 3.13 Å)", "Rb2": "6 O (2 at 2.86, 2 at 2.87 and 2 at 3.13 Å)", "Sr": "6 O (4 at 2.54 and 2 at 2.56 Å) [SrO₆ octahedron, angles 72 to 101°]", "Np": "6 O (4 at 2.17 and 2 at 2.19 Å) [NpO₆ octahedron, angles 86 to 94°]", "O1": "1 Np at 2.19 Å, 2 Sr at 2.54 Å and 3 Rb (2 at 2.87 and 1 at 3.13 Å)", "O2": "1 Np at 2.17 Å, 2 Sr at 2.54 and 2.56 Å and 3 Rb (1 at 2.85, 1 at 2.86 and 1 at 3.13 Å)"}, "shortest_distances_of_other_pairs_Å": {"Rb–Rb": 3.61, "Sr–Sr": 3.62, "Sr–Np": 3.64, "Rb–Sr": 3.85, "Rb–Np": 3.87}, "lowest_mixture_of_other_formulas": [{"formula": "Rb5NpO5", "space_group": "C2/m", "share_of_atoms": 0.458, "formation_energy_eV_per_atom": -2.091, "structure_is_from": "Alexandria"}, {"formula": "SrO", "space_group": "Fm-3m", "share_of_atoms": 0.25, "formation_energy_eV_per_atom": -2.976, "structure_is_from": "the Materials Project"}, {"formula": "Rb2NpO4", "space_group": "I4/mmm", "share_of_atoms": 0.146, "formation_energy_eV_per_atom": -2.708, "structure_is_from": "the Materials Project"}, {"formula": "Sr2NpO4", "space_group": "Pbam", "share_of_atoms": 0.146, "formation_energy_eV_per_atom": -3.312, "structure_is_from": "OQMD"}], "energy_above_that_mixture_meV_per_atom": -49}, "structure": {"cell": {"a": 6.335, "b": 10.9, "c": 6.806, "beta": 107.81}, "sites": [["Rb", "2a", 0, 0, 0], ["Rb", "4g", 0, 0.3309, 0], ["Sr", "4h", 0, 0.1662, 0.5], ["Np", "2d", 0, 0.5, 0.5], ["O", "4i", 0.2697, 0, 0.6839], ["O", "8j", 0.2067, 0.3559, 0.6821]], "relaxed_in": "r²SCAN", "before_relaxation": {"source": "a calculated one from the Alexandria database", "space_group": "C2/m", "cell": {"a": 6.371, "b": 11.023, "c": 6.884, "beta": 107.98}, "sites": [["Rb", "2a", 0, 0, 0], ["Rb", "4g", 0, 0.3322, 0], ["Sr", "4h", 0, 0.1666, 0.5], ["Np", "2d", 0, 0.5, 0.5], ["O", "4i", 0.2725, 0, 0.6828], ["O", "8j", 0.205, 0.3557, 0.6817]]}}, "notes_on_the_results": {"notes": ["The lowest orders that were compared lie within 1 meV per magnetic atom of each other, so in this method the crystal would order only below about 10 K, if at all, unless other pairs of spins couple more strongly.", "Through its 6 O, Sr shares edges with 3 Sr and 3 Np. Through its 6 O, Np shares edges with 6 Sr. That count leaves out Rb.", "The relaxed crystal is itself among the listed phases, one from Alexandria.", "The magnetic order is undecided, since the lowest states are too close to rank with confidence.", "The band gap is indirect, from a point near k = (0.52, 0, −0.46) to Γ. Both edges of the gap belong to the majority spin. The least direct gap within one spin lies at Γ. r²SCAN puts the filled 5f levels of neptunium too high and the empty ones too low, so the real gap may be much wider than r²SCAN's, as it was by 1.5 to 2 eV in our tests of three dioxides. Here k is in the reciprocal axes of the conventional cell."]}, "run_times": {"relaxation_and_ground_state": ["The learned potential PET-OMat, first guess at the structure, which DFT may not use (12 atoms): 10 s on 4 vCPUs (AMD EPYC).", "r²SCAN single point, 10 runs: from 5 s (12 atoms, 30 k-points, light settings) to 86 s (24 atoms, 16 k-points, spin-polarised, light settings) on 4 vCPUs (Intel Xeon), summing to 7.4 min.", "r²SCAN single point, 11 runs (spin-polarised): from 11 s to 73 s (both of those: 24 atoms, 18 k-points, light settings) on 16 vCPUs, summing to 6.9 min.", "r²SCAN relaxation (12 atoms, 45 k-points, spin-polarised, 8 steps): 31 s on 16 vCPUs (AMD EPYC).", "r²SCAN single point with band energies, 2 runs (12 atoms, 192 k-points, spin-polarised): 43 s (bands at 99 k-points) and 69 s (bands at 24 k-points) on 16 vCPUs (Intel Xeon).", "r²SCAN single point with band energies (12 atoms, 30 k-points, bands at 18 k-points, spin-polarised): 60 s on 4 vCPUs (Intel Xeon).", "r²SCAN+SOC single point with band energies, 2 runs (12 atoms, 30 k-points): 77 s (bands at 18 k-points) and 2.2 min (with a search for the band edges over many further k-points) on 16 vCPUs.", "Together these used 4.0 vCPU-hours."]}}